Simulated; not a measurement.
{"formula": "LiBrO4·3H2O", "space_group": "P6_3mc", "property": "Seebeck coefficient against doping and temperature", "of": {"carriers": "electrons"}, "method": {"name": "Boltzmann equation at a constant relaxation time, on r²SCAN's bands with spin–orbit coupling and without rVV10", "program": "The DFT code and BoltzTraP2 26.3.1", "known_error": "In our only tests with gaps over 1 eV in r²SCAN, on three oxides and TiCoSb, whose gaps reach 2.2 eV, it fell short of all 14 measured coefficients, typically by a third."}, "notes": ["BoltzTraP2 interpolated the bands from 46 k-points that symmetry leaves distinct, and misses further points near the edges by about 2 meV.", "Each mass is that of one parabolic band with as many electrons and the same conductivity or Seebeck coefficient.", "The values without an axis are for grains of all orientations side by side.", "While one sign of carrier conducts, the coefficient depends on how the relaxation time changes with energy, and not on its length. The second set of values has scattering in proportion to the density of states, which in doped crystals missed measurements by more, nearly always falling short, and sometimes had the wrong sign.", "The highest power factor is sought among the dopings of 10¹⁷ to 10²¹ per cm³ that give the coefficient the carriers' own sign, and leave the Fermi level within 0.5 eV of the gap.", "Doping only moves the Fermi level in the static crystal's bands, which is crude at 10²¹ per cm³. Phonon drag and polarons are left out, and whether the crystal can be so doped or so heated isn't calculated.", "The remaining notes are on the crystal's structure and ground state.", "The gap in r²SCAN+rVV10 is typically 20 to 30% too narrow, by our tests."], "values": {"net_doping_per_cm3": [1e+18, 1e+19, 1e+20, 1e+21], "seebeck_coefficient_microvolt_per_K": {"300 K": [-481, -286, -116, -29], "600 K": [-574, -377, -190, -53], "900 K": [-627, -429, -237, -73]}, "seebeck_coefficient_with_scattering_by_density_of_states_microvolt_per_K": {"300 K": [-426, -234, -75, 2], "600 K": [-516, -319, -135, -2], "900 K": [-566, -368, -177, -15]}, "seebeck_coefficient_by_axis_microvolt_per_K": {"a": {"300 K": [-481, -286, -116, -27], "600 K": [-573, -376, -188, -47], "900 K": [-624, -426, -233, -65]}, "c": {"300 K": [-482, -287, -117, -32], "600 K": [-576, -379, -192, -63], "900 K": [-633, -435, -243, -86]}}, "conductivity_over_relaxation_time_1e18_per_ohm_m_s": {"300 K": [0.029, 0.29, 2.7, 18], "600 K": [0.026, 0.26, 2.5, 17], "900 K": [0.023, 0.23, 2.2, 15]}, "conductivity_over_relaxation_time_by_axis_1e18_per_ohm_m_s": {"a": {"300 K": [0.029, 0.28, 2.7, 17], "600 K": [0.025, 0.25, 2.4, 16], "900 K": [0.022, 0.22, 2.1, 14]}, "c": {"300 K": [0.03, 0.3, 2.8, 20], "600 K": [0.027, 0.27, 2.6, 19], "900 K": [0.024, 0.24, 2.3, 17]}}, "fermi_level_above_the_conduction_band_bottom_eV": {"300 K": [-0.08, -0.02, 0.08, 0.31], "600 K": [-0.22, -0.1, 0.04, 0.3], "900 K": [-0.38, -0.2, -0.01, 0.27]}, "conductivity_mass_in_electron_masses": {"300 K": [0.97, 0.97, 1.0, 1.5], "600 K": [1.1, 1.1, 1.1, 1.7], "900 K": [1.2, 1.2, 1.3, 1.9]}, "seebeck_mass_in_electron_masses": {"300 K": [0.91, 0.91, 0.93, 0.96], "600 K": [0.93, 0.93, 0.94, 0.89], "900 K": [0.94, 0.94, 0.94, 0.84]}, "highest_power_factor_over_relaxation_time_1e10_W_per_m_K2_s": {"300 K": 3.7, "600 K": 9.3, "900 K": 14}, "doping_at_that_power_factor_per_cm3": {"300 K": 7e+19, "600 K": 2e+20, "900 K": 3e+20}, "seebeck_coefficient_at_that_power_factor_microvolt_per_K": {"300 K": -138, "600 K": -148, "900 K": -166}, "gap_of_these_bands_eV": 4.1}, "structure": {"cell": {"a": 7.719, "c": 5.309}, "sites": [["Li", "2a", 0, 0, 0], ["H", "12d", 0.0652, 0.3301, 0.2463], ["Br", "2b", "1/3", "2/3", 0.7861], ["O", "2b", "1/3", "2/3", 0.0908], ["O", "6c", 0.1209, 0.8791, 0.2498], ["O", "6c", 0.4475, 0.5525, 0.6802]], "relaxed_in": "r²SCAN+rVV10", "starting_structure": "a measured one from the Crystallography Open Database"}, "ground_state": {"method": "r²SCAN+rVV10", "program": "dft", "energy_above_hull_meV_per_atom": 93, "magnetic_order": "none"}, "notes_on_the_results": {"notes": ["The bands have a gap of 4.10 eV, against a gap of 4.10 eV without spin–orbit coupling.", "Within 0.3 eV of their bottom, the conduction bands have minima at Γ (one valley).", "The remaining notes are on the crystal's structure and ground state.", "Its volume ends 7% smaller than in the measured structure from which it began. The calculation leaves out thermal and zero-point expansion."]}, "run_times": {"this_property": ["r²SCAN single point, 2 runs (30 atoms): 11 s (45 k-points) and 18 s (175 k-points) on 4 vCPUs (AMD EPYC).", "r²SCAN single point with band energies (30 atoms, 45 k-points, bands at 43 k-points): 10 s on 16 vCPUs (AMD EPYC).", "r²SCAN single point with band energies (30 atoms, 45 k-points, bands at 8 k-points): 14 s on 4 vCPUs (AMD EPYC).", "r²SCAN+SOC single point with band energies, 2 runs (30 atoms, 45 k-points): 30 s (bands at 20 k-points) and 62 s (bands at 54 k-points) on 16 vCPUs (Intel Xeon).", "BoltzTraP2, band interpolation and Boltzmann transport (30 atoms, 28 bands, 46 irreducible k-points): 8 s on 4 vCPUs (AMD EPYC).", "BoltzTraP2, band interpolation and search for valleys (30 atoms, 28 bands, 46 irreducible k-points): 3 s on 4 vCPUs (AMD EPYC).", "Together these used 31 vCPU-minutes."]}}